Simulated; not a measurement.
{"formula": "Cs2AuBr", "space_group": "P4/mmm", "property": "pair of antisites", "of": {"defect": "Au and Cs on each other's sites", "charge": 0}, "method": {"name": "r²SCAN+rVV10 supercell, relaxed in a fixed cell", "program": "dft", "known_error": "It wasn't checked against measurement; in our tests larger cells changed it by up to 0.52 eV, and may change it by more where the two atoms aren't neighbours or leave their sites."}, "notes": ["Two nearby atoms of unlike elements, from among Au and Cs, were exchanged in a supercell of 64 atoms that repeats every 14.7 Å, and all atoms were relaxed in the fixed cell.", "Only the neutral defect was calculated, though in a crystal with a gap a charged one may cost less.", "The values leave out spin–orbit coupling.", "The remaining notes are on the crystal's structure and ground state.", "In our tests on compounds of Rh, Ir, Pd, Pt or Au with oxygen or a halogen, the gap in r²SCAN+rVV10 was typically 30 to 50% narrower than HSE06's, which may itself be too wide."], "caution": "Some of these results are doubtful; see the notes after them.", "structure": {"cell": {"a": 4.22, "c": 8.521}, "sites": [["Cs", "2g", 0, 0, 0.2508], ["Au", "1c", 0.5, 0.5, 0], ["Br", "1d", 0.5, 0.5, 0.5]], "relaxed_in": "r²SCAN+rVV10", "starting_structure": "a calculated one from the Alexandria database"}, "values": {"energy_to_exchange_two_nearby_atoms_eV": 1.84}, "ground_state": {"method": "r²SCAN+rVV10", "program": "dft", "energy_above_hull_meV_per_atom": 9, "magnetic_order": "none"}, "notes_on_the_results": {"notes": ["The pair is Au–Cs (3.67 Å), whose exchange takes 1.84 eV.", "The mean distance to the atoms that were nearest to each site goes from 3.67 to 3.91 Å with Cs on Au's site (1 Au and 7 Cs, which end at 3.31 to 4.25 Å) and from 3.67 to 3.77 Å with Au on Cs's site (1 Cs, 3 Au and 4 Br, which end at 2.83 to 4.70 Å). Those atoms are each site's nearest before the swap, and needn't be so afterwards. The distances that shorten by 0.4 Å or more, to under 3.6 Å, are 1 Au–Cs from 4.27 to 3.38 Å and 3 Au–Au from 3.67 to 2.86 Å. One Au atom moves by 1.3 Å.", "The crystal's gap in r²SCAN+rVV10 is 2.60 eV, and the swap leaves 2.0 electrons in it, about 0.3 eV above the valence band, and 2.0 electrons in it, about 1.4 eV above the valence band.", "One Cs lies 7.0 Å away, about as far as the supercell reaches, yet its bond to one Cs, which is 6.0 Å from the defect, goes from 4.25 to 4.37 Å. So the distortion may be that of the defect and its copies together, and a lone one's may differ. A learned potential (PET-OMat) gave DFT its first guess, and found no other low minimum by pushing the atoms around this pair, leaving aside any in which it goes back."]}, "run_times": {"this_property": ["The learned potential PET-OMat, relaxations of a supercell with an antisite pair (64 atoms, 1 defect position): 33 s on 16 vCPUs (AMD EPYC).", "r²SCAN+rVV10 relaxation in a fixed cell, 2 runs (64 atoms, 4 k-points, 4 steps): 35 to 59 s each on 16 vCPUs (Intel Xeon).", "r²SCAN+rVV10 single point, 3 runs (64 atoms): from 42 s (2×2×2 k-mesh) to 71 s (4 k-points, spin-polarised) on 16 vCPUs (Intel Xeon), summing to 3.0 min.", "r²SCAN+rVV10 single point, 2 runs (4 atoms): 6 s (64 k-points) and 7 s (128 k-points) on 4 vCPUs (Intel Xeon).", "Together these used 84 vCPU-minutes.", "Its runs, timed or not, include those on the perfect crystal."]}}